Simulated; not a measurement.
{"formula": "Mo2Fe3Ni", "space_group": "P6_3/mmc", "property": "Bader charges", "method": {"name": "r²SCAN, with Bader's analysis of the density", "program": "our DFT code", "known_error": "In our tests on over 100 crystals, our DFT code's and VASP's mean charges of an element differed by 0.01 e in the median, and by about 0.3 e at most, in perchlorates, where our DFT code's match a calculation with all the electrons."}, "notes": ["A Bader charge is not an oxidation state: in a salt it's usually smaller, and in an alloy it also counts how the atoms share the space.", "Our own script averages the atoms' charges, and gives any maximum of the density on a bond between two like atoms of a non-metal or metalloid to those atoms.", "Electrons between the atoms, as in an electride, count as an atom's unless the density has a maximum there.", "The remaining notes are on the crystal's structure and ground state.", "r²SCAN puts the magnetic metals Cr, Fe and Co too low in energy beside many of their compounds, so one that has been made can seem unstable, most of all where that element is among its competing phases.", "r²SCAN can give a metal moments that are too large, or that the real one lacks, and can choose the wrong order."], "values": {"mean_charges_e": {"Mo": 0.4, "Fe": -0.08, "Ni": -0.56}, "mean_basin_volumes_Å3": {"Mo": 15.0, "Fe": 11.1, "Ni": 11.8}}, "structure": {"cell": {"a": 4.693, "c": 7.893}, "sites": [["Mo", "4f", "1/3", "2/3", 0.0591], ["Fe", "6h", 0.8306, 0.6612, 0.25], ["Ni", "2a", 0, 0, 0]], "relaxed_in": "r²SCAN", "starting_structure": "a calculated one from the Alexandria database"}, "ground_state": {"method": "r²SCAN", "program": "our DFT code", "energy_above_hull_meV_per_atom": 150, "magnetic_order": "antiferromagnetic"}, "run_times": {"this_property": ["Our DFT code, r²SCAN single point with Bader charges (12 atoms, 847 k-points, spin-polarised): 40 s on 16 vCPUs (AMD EPYC)."]}}